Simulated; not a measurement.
{"material": "amorphous Ge₀.₉Ta₀.₁O₁.₇₆N₀.₂ on GaN", "family": "amorphous insulators on GaN and silicon carbide", "design": {"channel": "GaN", "host": "Ge", "guest": "Ta", "share": 0.1, "nitrogen": 0.1}, "what": "one cell of amorphous Ge₀.₉Ta₀.₁O₁.₇₆N₀.₂", "formula": "Ta4Ge35N8O68", "method": "Quenched from the melt with the learned potential PET-MAD, which also gave the vibrations, and relaxed with its cell in r²SCAN (our DFT code). The gap with vibrations is from one snapshot, so its difference from the gap at rest is noisy. A gap is at Γ. It passes over one filled level for every 20 anions, and up to as many empty ones that are spread over fewer than ten atoms. The optical permittivity is from r²SCAN in VASP.", "check_against_measurements": {"summary": "Barriers for holes were compared with 18 photoemission values from three groups, mostly of simple oxides on GaN. A change of insulator within one group's values was 0.63 eV off, against 1.03 eV for predicting no change, but among the metal oxides alone it was hardly better than predicting no change. Barriers for electrons failed the same check (1.6 eV off, no better than no change), and oxynitrides, the interface's own dipole and the other properties are unchecked.", "properties": {"barrier for holes": {"bar": "missed, with an error in a change of 0.63 eV, where 0.5 was allowed and predicting no change gives 1.03", "least_change_taken_as_resolved": "0.65 eV"}}, "failed": {"barrier for electrons": "an error in a change of 1.63 eV, against a bar of 0.50 and 1.60 for predicting no change"}}, "caveats": ["By our own rule, a cell is partly crystallised if its cations' strongest Bragg peak is over half a perfect crystal's. Glassy ones have 0.15 to 0.4 of it, and some lie between.", "The hybrid's gaps of these glasses can miss those of real films by about 2 eV either way. Silica's is 9.9 eV against a measured 8.9 (Afanas'ev and Stesmans, 2000), and MgO's barriers on GaN are 2.3 eV for holes and 0.1 for electrons, against a measured 1.2 and 2.8 (Supardan and colleagues, 2019)."], "caution": "Some of these results are doubtful; see the notes after them.", "quench_ps": 15.0, "partly_crystallised": false, "density_g_cm3": 4.095, "optical_permittivity_zz": 2.938, "gap_ev": {"r2scan": 3.272, "hse06": 4.371, "dielectric_dependent_pbe0": 6.05, "dielectric_dependent_pbe0_with_vibrations": 5.689}, "cations": {"Ge": {"anions_around": 4.086, "median_bond_angstrom": 1.77}, "Ta": {"anions_around": 5.75, "median_bond_angstrom": 1.916}}, "largest_force_left_ev_angstrom": 0.039, "structure_from_learned_potential": {"lattice_angstrom": [[12.263, 0.0, 0.0], [0.0, 12.263, 0.0], [0.0, 0.0, 12.263]], "sites_fractional": [["O", 0.828, 0.9221, 0.815], ["Ge", 0.6538, 0.8776, 0.5282], ["N", 0.235, 0.6952, 0.1484], ["O", 0.736, 0.963, 0.6108], ["Ge", 0.0017, 0.2691, 0.5519], ["O", 0.0508, 0.9004, 0.8992], ["Ta", 0.5438, 0.8503, 0.9905], ["O", 0.1056, 0.6082, 0.6097], ["Ge", 0.0708, 0.7658, 0.8583], ["O", 0.3611, 0.162, 0.9934], ["O", 0.4804, 0.2083, 0.8148], ["Ge", 0.7546, 0.2997, 0.7692], ["O", 0.1982, 0.7537, 0.7956], ["Ge", 0.4518, 0.2433, 0.0712], ["O", 0.8235, 0.6002, 0.1199], ["O", 0.7992, 0.8285, 0.1595], ["Ge", 0.4632, 0.9444, 0.6538], ["Ge", 0.6464, 0.0505, 0.1174], ["N", 0.6224, 0.523, 0.2222], ["Ta", 0.5061, 0.8802, 0.3027], ["O", 0.5544, 0.0219, 0.7447], ["O", 0.3088, 0.1994, 0.4088], ["O", 0.4576, 0.8298, 0.1387], ["O", 0.8827, 0.666, 0.5506], ["O", 0.7376, 0.1552, 0.7801], ["Ge", 0.1984, 0.5873, 0.2521], ["O", 0.5116, 0.319, 0.5475], ["O", 0.2613, 0.4698, 0.2063], ["Ge", 0.8791, 0.1254, 0.2239], ["O", 0.0802, 0.1792, 0.4707], ["O", 0.4304, 0.4314, 0.7811], ["Ge", 0.1686, 0.6938, 0.5085], ["O", 0.5569, 0.7414, 0.3282], ["O", 0.8604, 0.1955, 0.3456], ["O", 0.4555, 0.9853, 0.9575], ["O", 0.0645, 0.2348, 0.9065], ["O", 0.5296, 0.179, 0.3805], ["Ge", 0.9842, 0.2266, 0.7621], ["Ta", 0.4043, 0.0755, 0.8491], ["N", 0.3602, 0.9312, 0.7581], ["O", 0.421, 0.5753, 0.3467], ["Ge", 0.3453, 0.5954, 0.4637], ["Ge", 0.8241, 0.7778, 0.807], ["O", 0.3702, 0.7896, 0.959], ["Ge", 0.9978, 0.7025, 0.6243], ["Ge", 0.5632, 0.592, 0.3311], ["O", 0.4784, 0.3582, 0.9934], ["O", 0.0726, 0.7973, 0.5354], ["O", 0.0283, 0.8286, 0.1375], ["O", 0.951, 0.3696, 0.4612], ["O", 0.4311, 0.0659, 0.5717], ["Ge", 0.766, 0.5313, 0.2334], ["O", 0.1505, 0.274, 0.263], ["O", 0.8315, 0.7322, 0.9418], ["Ge", 0.9214, 0.8598, 0.2258], ["Ge", 0.3347, 0.7913, 0.8104], ["O", 0.7631, 0.1194, 0.1463], ["O", 0.6473, 0.1591, 0.5761], ["O", 0.2514, 0.9228, 0.1248], ["O", 0.5642, 0.9417, 0.4329], ["Ge", 0.5174, 0.1723, 0.523], ["Ge", 0.7692, 0.7208, 0.0685], ["O", 0.5642, 0.1632, 0.0949], ["Ge", 0.5734, 0.7236, 0.7244], ["Ge", 0.2783, 0.9715, 0.2556], ["N", 0.5427, 0.8238, 0.6115], ["N", 0.9615, 0.7346, 0.7615], ["O", 0.8959, 0.2156, 0.6311], ["O", 0.4025, 0.0484, 0.2526], ["O", 0.2564, 0.1287, 0.8357], ["O", 0.655, 0.9569, 0.0098], ["O", 0.7227, 0.7289, 0.7227], ["O", 0.0718, 0.6765, 0.9697], ["Ge", 0.8485, 0.3359, 0.3671], ["Ge", 0.9457, 0.9893, 0.8598], ["N", 0.2062, 0.5955, 0.3993], ["O", 0.0609, 0.5983, 0.2034], ["O", 0.6071, 0.9637, 0.222], ["O", 0.3775, 0.5107, 0.5751], ["O", 0.1449, 0.1076, 0.0484], ["Ge", 0.6784, 0.0713, 0.6844], ["O", 0.9949, 0.0818, 0.7659], ["Ge", 0.0125, 0.1559, 0.0212], ["Ge", 0.436, 0.5502, 0.7014], ["O", 0.572, 0.8088, 0.8499], ["Ge", 0.0894, 0.7033, 0.1081], ["N", 0.385, 0.2767, 0.198], ["Ge", 0.8447, 0.7138, 0.4227], ["O", 0.2212, 0.3229, 0.0341], ["O", 0.7384, 0.805, 0.4446], ["O", 0.8029, 0.5977, 0.3571], ["O", 0.1707, 0.0428, 0.3121], ["Ge", 0.1728, 0.1774, 0.3662], ["O", 0.7256, 0.3841, 0.6546], ["O", 0.3485, 0.8672, 0.3282], ["Ge", 0.5134, 0.3426, 0.8558], ["O", 0.8443, 0.4096, 0.2467], ["O", 0.9412, 0.7841, 0.345], ["O", 0.3092, 0.7206, 0.5331], ["N", 0.4229, 0.6856, 0.759], ["Ta", 0.633, 0.4132, 0.5367], ["O", 0.0794, 0.2948, 0.6736], ["O", 0.6293, 0.7337, 0.0509], ["Ge", 0.2147, 0.1965, 0.9585], ["O", 0.7181, 0.3537, 0.4296], ["O", 0.8834, 0.3115, 0.827], ["Ge", 0.2472, 0.3342, 0.175], ["O", 0.9146, 0.0619, 0.9794], ["O", 0.9639, 0.208, 0.1433], ["O", 0.6547, 0.3571, 0.8553], ["Ge", 0.4091, 0.1827, 0.3075], ["O", 0.5774, 0.5774, 0.6795], ["O", 0.6008, 0.5453, 0.4667], ["Ge", 0.3216, 0.7998, 0.0984], ["O", 0.9293, 0.9975, 0.2588]]}, "structure_after_r2scan": {"lattice_angstrom": [[12.568, -0.071, 0.057], [-0.071, 11.794, 0.059], [0.057, 0.059, 12.219]], "sites_fractional": [["O", 0.8327, 0.9205, 0.7992], ["Ge", 0.6526, 0.8689, 0.5171], ["N", 0.2271, 0.7014, 0.1462], ["O", 0.7476, 0.9494, 0.5905], ["Ge", 0.0033, 0.2814, 0.5522], ["O", 0.0492, 0.8988, 0.8921], ["Ta", 0.5439, 0.8475, 0.9913], ["O", 0.0947, 0.5986, 0.5988], ["Ge", 0.0713, 0.7593, 0.8524], ["O", 0.3479, 0.1536, 0.9994], ["O", 0.4744, 0.1934, 0.8123], ["Ge", 0.7614, 0.299, 0.7689], ["O", 0.1988, 0.7505, 0.7906], ["Ge", 0.4429, 0.2339, 0.0747], ["O", 0.8278, 0.6074, 0.1238], ["O", 0.8016, 0.8436, 0.1527], ["Ge", 0.4795, 0.9445, 0.6579], ["Ge", 0.6447, 0.0508, 0.1185], ["N", 0.6284, 0.5292, 0.2264], ["Ta", 0.496, 0.8821, 0.3047], ["O", 0.5811, 0.0095, 0.738], ["O", 0.2989, 0.2085, 0.415], ["O", 0.4543, 0.8232, 0.135], ["O", 0.8773, 0.6925, 0.5507], ["O", 0.7506, 0.1486, 0.769], ["Ge", 0.1958, 0.5895, 0.2508], ["O", 0.5345, 0.3272, 0.5783], ["O", 0.2643, 0.4729, 0.2058], ["Ge", 0.8728, 0.1428, 0.2202], ["O", 0.0775, 0.1831, 0.4748], ["O", 0.4235, 0.4172, 0.786], ["Ge", 0.1723, 0.69, 0.5095], ["O", 0.5369, 0.7375, 0.332], ["O", 0.8574, 0.1989, 0.3501], ["O", 0.4558, 0.9838, 0.9591], ["O", 0.0634, 0.2425, 0.9053], ["O", 0.5205, 0.2066, 0.391], ["Ge", 0.9857, 0.2363, 0.7633], ["Ta", 0.3883, 0.0699, 0.8537], ["N", 0.3711, 0.9268, 0.7567], ["O", 0.4287, 0.5466, 0.3582], ["Ge", 0.3449, 0.5856, 0.4635], ["Ge", 0.8268, 0.7694, 0.8012], ["O", 0.3656, 0.7837, 0.9544], ["Ge", 0.9984, 0.7054, 0.6165], ["Ge", 0.564, 0.5871, 0.3378], ["O", 0.478, 0.3493, 0.9922], ["O", 0.083, 0.8015, 0.5342], ["O", 0.0251, 0.8307, 0.1297], ["O", 0.9554, 0.3823, 0.4575], ["O", 0.4429, 0.0741, 0.5827], ["Ge", 0.7679, 0.534, 0.236], ["O", 0.1451, 0.272, 0.2608], ["O", 0.8355, 0.7363, 0.9403], ["Ge", 0.9225, 0.8722, 0.2165], ["Ge", 0.3352, 0.7814, 0.8067], ["O", 0.7546, 0.1276, 0.1516], ["O", 0.6621, 0.1518, 0.5619], ["O", 0.262, 0.9354, 0.1218], ["O", 0.5584, 0.9429, 0.4336], ["Ge", 0.5314, 0.1812, 0.5322], ["Ge", 0.7713, 0.7278, 0.0669], ["O", 0.555, 0.1598, 0.1054], ["Ge", 0.5748, 0.7139, 0.7262], ["Ge", 0.2777, 0.9698, 0.2594], ["N", 0.5483, 0.8143, 0.61], ["N", 0.9632, 0.726, 0.7571], ["O", 0.8989, 0.2261, 0.6321], ["O", 0.4024, 0.0475, 0.2741], ["O", 0.2456, 0.1252, 0.8405], ["O", 0.6521, 0.9609, 0.0058], ["O", 0.721, 0.71, 0.7302], ["O", 0.0727, 0.6685, 0.9667], ["Ge", 0.8459, 0.3448, 0.3759], ["Ge", 0.9456, 0.9892, 0.853], ["N", 0.2124, 0.5962, 0.3965], ["O", 0.0608, 0.5946, 0.205], ["O", 0.6019, 0.9568, 0.2203], ["O", 0.369, 0.4947, 0.5768], ["O", 0.1289, 0.1087, 0.0528], ["Ge", 0.6972, 0.0606, 0.6711], ["O", 0.0001, 0.0866, 0.7617], ["Ge", 0.0028, 0.1622, 0.0185], ["Ge", 0.43, 0.5353, 0.6993], ["O", 0.5694, 0.7988, 0.8515], ["Ge", 0.0857, 0.7017, 0.1045], ["N", 0.3752, 0.2722, 0.1989], ["Ge", 0.8435, 0.7206, 0.4157], ["O", 0.2195, 0.327, 0.0332], ["O", 0.7233, 0.7927, 0.4221], ["O", 0.8251, 0.59, 0.3582], ["O", 0.1721, 0.0371, 0.3206], ["Ge", 0.1684, 0.1782, 0.3702], ["O", 0.7473, 0.4053, 0.6667], ["O", 0.3405, 0.8549, 0.3246], ["Ge", 0.5133, 0.3314, 0.855], ["O", 0.8357, 0.4035, 0.2459], ["O", 0.9361, 0.8036, 0.343], ["O", 0.3097, 0.7115, 0.54], ["N", 0.4253, 0.6742, 0.7574], ["Ta", 0.645, 0.4352, 0.5591], ["O", 0.0774, 0.3113, 0.6738], ["O", 0.6342, 0.7348, 0.054], ["Ge", 0.2043, 0.196, 0.9617], ["O", 0.726, 0.3693, 0.4488], ["O", 0.8832, 0.3122, 0.8349], ["Ge", 0.2435, 0.3334, 0.1743], ["O", 0.9104, 0.0617, 0.9731], ["O", 0.9482, 0.2297, 0.1304], ["O", 0.6506, 0.3421, 0.8496], ["Ge", 0.403, 0.1916, 0.3204], ["O", 0.5727, 0.5572, 0.6792], ["O", 0.6129, 0.5652, 0.4735], ["Ge", 0.3206, 0.8021, 0.0936], ["O", 0.9398, 0.0159, 0.239]]}, "notes_on_the_results": {"known_limit": "Against 12 measured cases on GaN and SiC, ten of this method's conduction edges were within about 0.8 eV, as often high as low. MgO's was about 3 eV too low, and that of an oxide of Al and Ti 1.5 eV too high. So a change in the barrier for electrons between insulators was no better than predicting none. "}, "run_times": ["r²SCAN and HSE06 on the channel's crystal in our DFT code (4 atoms): 11 s on 16 vCPUs (Intel Xeon).", "melt, quench and vibrations of the glass with PET-MAD, 6 runs (115 atoms): 1,172 to 1,412 s each on 4 vCPUs (Intel Xeon).", "r²SCAN relaxation of the glass in our DFT code, 6 runs (115 atoms): 197 to 1,191 s each on 16 vCPUs (AMD EPYC, Intel Xeon).", "levels of the glass in our DFT code, once with HSE06 and twice with dielectric-dependent PBE0, 6 runs (115 atoms): 576 to 759 s each on 16 vCPUs (Intel Xeon).", "melt and quench of the insulator on the channel with PET-MAD, 10 runs (295 atoms): 1,053 to 1,930 s each on 16 vCPUs (AMD EPYC, Intel Xeon).", "r²SCAN relaxation of the stack in our DFT code, 10 runs (385 atoms): 405 to 1,532 s each on 16 vCPUs (AMD EPYC, Intel Xeon)."]}